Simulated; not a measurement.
{"formula": "SrNi9P5", "space_group": "P6_3/mmc", "property": "plasma frequency and Fermi velocity", "method": {"name": "r²SCAN", "program": "The DFT code and BoltzTraP2 26.3.1", "known_error": "In our tests on 28 metals, its plasma frequencies missed the measured ones by 13% in the median and were mostly too high, most of all in the magnets Fe and FeSn, at 1.7 and 2.6 times the measured."}, "notes": ["BoltzTraP2 interpolated the bands from 5400 irreducible k-points. The sums over the Fermi surface are at 300 K, without spin–orbit coupling. The plasma frequency is Drude's, unscreened. All electrons are taken to have one mean free path λ, which isn't calculated. Correlations that make electrons heavier are left out."], "structure": {"cell": {"a": 6.458, "c": 10.688}, "sites": [["Sr", "2a", 0, 0, 0], ["Ni", "6h", 0.2029, 0.4058, 0.25], ["Ni", "12k", 0.4642, 0.9284, 0.6077], ["P", "4f", "1/3", "2/3", 0.0611], ["P", "6h", 0.8263, 0.6526, 0.25]], "relaxed_in": "r²SCAN", "starting_structure": "a calculated one from the Materials Project"}, "values": {"plasma_frequency_eV": 2.46, "rms_fermi_velocity_1e5_m_per_s": 2.37, "resistivity_times_mean_free_path_1e-16_ohm_m2": 20.6, "lowest_plasma_frequency_eV": 1.73, "highest_plasma_frequency_eV": 2.75, "resistivity_times_mean_free_path_along_best_axis_1e-16_ohm_m2": 17.1, "resistivity_times_mean_free_path_along_worst_axis_1e-16_ohm_m2": 34.3}, "ground_state": {"method": "r²SCAN", "program": "dft", "energy_above_hull_meV_per_atom": 0, "magnetic_order": "none"}, "notes_on_the_results": {"notes": ["The plasma frequency is 2.75 eV in the ab plane and 1.73 along c, with a root mean square of 2.46. On their own k-mesh, these sums have 0.53 states per eV and atom at the Fermi level.", "The resistivity times λ is 17.1 × 10⁻¹⁶ Ω m² in the ab plane and 34.3 along c, with a harmonic mean of 20.6."]}, "run_times": {"this_property": ["r²SCAN single point with band energies, 29 runs (30 atoms, 144 k-points): from 19 s (bands at 24 k-points) to 1.8 min (bands at 450 k-points) on 16 vCPUs (AMD EPYC), summing to 36 min.", "BoltzTraP2, band interpolation and Boltzmann transport, 6 runs (30 atoms): from 3 s (12 bands, 24 irreducible k-points) to 64 s (14 bands, 2,002 irreducible k-points) on 4 vCPUs, summing to 86 s.", "BoltzTraP2, band interpolation and Boltzmann transport (30 atoms, 14 bands, 5,400 irreducible k-points): 5.4 min on 32 vCPUs (AMD EPYC).", "Together these used 13 vCPU-hours."]}}